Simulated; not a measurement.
{"formula": "ZrSnO4", "space_group": "I4_1/a", "property": "relaxed structure and formation energy", "method": {"name": "r²SCAN", "program": "dft", "known_error": "On oxides and halides in our tests, it missed measured formation enthalpies by 0.07 eV per atom and volumes by 1% on average. Its competing phases and elements may have used any of our builds. Put on one zero, their energies agreed within 0.13 meV per atom in nine of ten, but about one magnetic run in fifty ended in another state."}, "notes": ["A learned potential took the relaxation's first steps, and DFT finished it. No distortion of lower symmetry was looked for, except any that an order of spins or orbitals brings, so the crystal may be unstable against one.", "The values with spin–orbit coupling rest on a further run, with no atom moved. All the others leave it out.", "The hull is built from a list of measured and predicted phases of these elements, in the same method. Most of those were relaxed by a learned potential and then loosely by DFT, which in a few left the potential's cell as it was.", "In our tests the cohesive energies of 22 transition metals missed by 0.4 eV per atom on average, and a compound carries its elements' errors in proportion.", "The formation energy is relative to ω-Zr (lower in r²SCAN than its usual form), grey Sn and O₂ molecules.", "The gap in r²SCAN is typically 20 to 30% too narrow, by our tests."], "caution": "Some of these results are doubtful; see the notes after them.", "values": {"formation_energy_eV_per_atom": -2.723, "energy_above_hull_meV_per_atom": 82, "cohesive_energy_eV_per_atom": 6.11, "band_gap_eV": 3.95, "gap_is_direct": true, "least_direct_gap_eV": 3.95, "density_g_per_cm3": 6.62, "volume_Å3_per_atom": 11.46, "magnetic_order": "none", "formation_energy_with_spin_orbit_eV_per_atom": -2.72, "band_gap_with_spin_orbit_eV": 3.95, "least_direct_gap_with_spin_orbit_eV": 3.95, "dimensions_of_bonding": 3, "is_polar": false, "nearest_neighbours_Å": {"Sn–O": 1.98, "Zr–O": 2.13}, "neighbours": {"Zr": "8 O (4 at 2.13 and 4 at 2.31 Å)", "Sn": "8 O (4 at 1.98 and 4 at 2.63 Å) [SnO₄ tetrahedron, angles 104 to 121°]", "O": "2 Sn at 1.98 and 2.63 Å and 2 Zr at 2.13 and 2.31 Å"}, "shortest_distances_of_other_pairs_Å": {"Zr–Sn": 3.6, "Zr–Zr": 3.68, "Sn–Sn": 3.68}, "lowest_mixture_of_other_formulas": [{"formula": "SnO2", "space_group": "P4_2/mnm", "share_of_atoms": 0.5, "formation_energy_eV_per_atom": -1.869, "structure_is_from": "the Materials Project"}, {"formula": "ZrO2", "space_group": "P2_1/c", "share_of_atoms": 0.5, "formation_energy_eV_per_atom": -3.742, "structure_is_from": "the Materials Project"}], "energy_above_that_mixture_meV_per_atom": 82}, "structure": {"origin_choice": 2, "cell": {"a": 5.088, "c": 10.625}, "sites": [["Zr", "4a", 0, 0.25, 0.125], ["Sn", "4b", 0, 0.25, 0.625], ["O", "16f", 0.2078, 0.0178, 0.2833]], "relaxed_in": "r²SCAN", "before_relaxation": {"source": "a calculated one from the Open Quantum Materials Database", "space_group": "I4_1/a", "origin_choice": 2, "cell": {"a": 5.096, "c": 10.596}, "sites": [["Zr", "4a", 0, 0.25, 0.125], ["Sn", "4b", 0, 0.25, 0.625], ["O", "16f", 0.2109, 0.0153, 0.2802]]}}, "notes_on_the_results": {"notes": ["In a separate calculation of its elastic constants at 0 K, a strain lowered the structure's energy, so it came out mechanically unstable. These values are for it undistorted.", "Through its 8 O, Zr shares edges with 4 Zr and 8 Sn. Through its 8 O, Sn shares edges with 8 Zr and 4 Sn.", "Another structure of this formula, one from Alexandria in space group Cmmm, lies 41 meV per atom below the crystal. That structure has a formation energy of −2.764 eV per atom and 12.5 Å³ per atom, and is listed with 6 atoms in its primitive cell. On its own mesh of k-points, that structure's gap is 2.8 eV in r²SCAN.", "The relaxed crystal is itself among the listed phases, one built by analogy with a form of ZrGeO₄.", "No moments survive from a start with parallel spins.", "The band gap is direct, at Γ."]}, "run_times": {"relaxation_and_ground_state": ["The learned potential PET-MAD, first guess at the structure, which DFT may not use (12 atoms): 16 s on 4 vCPUs (AMD EPYC).", "r²SCAN single point, 3 runs (12 atoms): from 8 s (4×4×4 k-mesh) to 13 s (75 k-points, spin-polarised) on 4 vCPUs (AMD EPYC), summing to 32 s.", "r²SCAN relaxation (12 atoms, 75 k-points, 5 steps): 10 s on 4 vCPUs (AMD EPYC).", "r²SCAN single point with band energies, 2 runs (12 atoms, 75 k-points): 6 s (bands at 6 k-points) and 11 s (bands at 80 k-points) on 4 vCPUs (AMD EPYC).", "r²SCAN+SOC single point with band energies (12 atoms, 4×4×4 k-mesh, bands at 8 k-points): 6 s on 16 vCPUs (AMD EPYC).", "Together these used 6.6 vCPU-minutes."]}}